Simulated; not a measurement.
{"formula": "CaMn(SeO4)2", "space_group": "R-3", "property": "electric field gradients and quadrupole couplings", "method": {"name": "r²SCAN+U (U = 1.7 eV on Mn)", "program": "dft", "known_error": "In our tests on 74 crystals, none a known magnet or with a U, 83 quadrupole couplings lay typically 10% from the measured ones, but small ones can be far off, and in four salts with nearly degenerate d orbitals Fe's Mössbauer splittings were mostly 1.6 to 3 times too large."}, "notes": ["The gradients are for atoms at rest. Vzz is the tensor's principal value of largest size. A coupling is the size of eQVzz/h, for the isotope's tabulated quadrupole moment Q (Stone, IAEA, INDC(NDS)-0833, 2021). A site's number counts its element's sites in the structure's order.", "The gradients are those of the magnetic state, whose order, uneven filling of the orbitals or slight distortion can give a site a gradient or an asymmetry that the structure's symmetry forbids. Where it makes a site's atoms differ, the largest is given. An NQR line leaves out the hyperfine field of that order, which would split it.", "The remaining notes are on the crystal's structure and ground state.", "In our tests on oxides of divalent Mn or Ni, the gap in r²SCAN with a U was mostly too narrow, by up to 1.8 eV.", "r²SCAN+U can choose the wrong magnetic order, or give one to a crystal that really has none."], "caution": "The crystal's structure or ground state is in some doubt; see the notes after the results.", "structure": {"cell": {"a": 4.966, "c": 21.238}, "sites": [["Ca", "3a", 0, 0, 0], ["Mn", "3b", 0, 0, 0.5], ["Se", "6c", 0, 0, 0.2509], ["O", "6c", 0, 0, 0.3283], ["O", "18f", -0.0181, 0.3084, 0.2284]], "relaxed_in": "r²SCAN+U (U = 1.7 eV on Mn)", "starting_structure": "a guess, made by putting other elements into a known structure and scaling its cell"}, "values": {"sites": {"Ca": {"Vzz_1e21_V_per_m2": -0.79, "asymmetry": 0.0, "isotope": "43Ca", "quadrupole_coupling_size_MHz": 0.784, "highest_NQR_line_MHz": 0.168}, "Mn": {"Vzz_1e21_V_per_m2": -1.16, "asymmetry": 0.0, "Vzz_axis": "along c", "isotope": "55Mn", "quadrupole_coupling_size_MHz": 9.26, "highest_NQR_line_MHz": 2.78}, "Se": {"Vzz_1e21_V_per_m2": -1.58, "asymmetry": 0.0}, "O1": {"Vzz_1e21_V_per_m2": 16.0, "asymmetry": 0.0, "isotope": "17O", "quadrupole_coupling_size_MHz": 9.91, "highest_NQR_line_MHz": 2.97}, "O2": {"Vzz_1e21_V_per_m2": 17.0, "asymmetry": 0.29, "isotope": "17O", "quadrupole_coupling_size_MHz": 10.5, "highest_NQR_line_MHz": 3.1}}}, "ground_state": {"method": "r²SCAN+U", "program": "dft", "energy_above_hull_meV_per_atom": 125, "magnetic_order": "ferromagnetic", "kind_of_order_is_decided_in_this_method": false}, "notes_on_the_results": {"notes": ["By Löwdin's projections, Mn's d orbitals hold 5.18 electrons, and dxy + dx²−y² − (dxz + dyz)/2 − dz² is −0.01, with z along the axis of Vzz. These counts move charge from anions to cations, so they compare only between sites with like neighbours, and to about 0.03 electron. A positive imbalance makes Vzz more positive, but uneven p orbitals, which aren't counted, often outweigh it.", "The remaining notes are on the crystal's structure and ground state.", "The magnetic order is undecided, since the lowest states are too close to rank with confidence.", "The gap depends on the order: in r²SCAN+U and on the same k-points, another state, with opposed spins and no net moment, has a gap that is 0.13 eV wider."]}, "run_times": {"this_property": ["r²SCAN+U single point with electric field gradients (12 atoms, 256 k-points, spin-polarised): 11 s on 16 vCPUs (AMD EPYC).", "r²SCAN+U single point (12 atoms, 256 k-points, spin-polarised): 14 s on 16 vCPUs (AMD EPYC).", "Together these used 6.7 vCPU-minutes."]}}